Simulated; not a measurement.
{"series": "Core levels after a step on TiN(111), with a full layer of NH in the places of the next N: AlL₃ binds at N–H and loses L as HL", "what_changes": "the ligand L", "about": "These values are gathered from the members' own records, and the series may have further members that aren't given here. A pair of members is compared in the methods that have both. The methods disagree on it if two put it in opposite orders, each by more than any stated margin, and it's otherwise too close to tell if one is within that margin. Signs are counted likewise. A percentage is null where the mean size is within the margin. Agreement between methods doesn't show that they're right.", "quantities": [{"quantity": "Al 2p3/2 binding energy from the Fermi level, in eV", "methods_and_checks": ["Plane-wave PAW DFT in VASP 6.6.1, as the difference of total energies with and without a core hole, corrected on a surface for the hole's periodic images. Each functional takes the same structure, which r²SCAN+rVV10 in our DFT code relaxed, mostly from a learned potential's proposal. Each element's binding energies are tied to one measured line, so the functionals' agreement on their size shows little, and it's their changes between members that test them. The runs have a frozen core, and on our test molecules r²SCAN's 2p shifts of Al, Si, P and S were on average 6 to 7% larger than all-electron PySCF's, by up to 0.6 eV, and some metals' were off by as large a share or more. A small shift whose initial- and final-state parts nearly cancel can be off by a larger one. A member with unlike atoms of an element gives the sort that its note names. Unless the quantity names an element, that atom can be of another element from one member to the next, as the one that binds comes first. Outside metals each face has its own zero, its vacuum level, so a change of binding energy between faces includes that of their potentials, and spectra wouldn't show it as it stands. Members can differ in their site and coverage, and their own records have the known errors."], "members": [{"member": "Cl (monomer)", "note": "2p3/2 of Al in AlCl2, bonded to 2 Cl, and to 2 N of the surface; its sort is unchecked against measurements", "r²SCAN": 74.33, "RPBE": 74.15, "PBEsol": 74.04}, {"member": "Me (monomer)", "note": "2p3/2 of Al in C2H6Al, bonded to 2 C, and to 2 N of the surface; its sort is unchecked against measurements", "r²SCAN": 73.11, "RPBE": 73.02, "PBEsol": 72.94}], "agreement": {"margin": 0.1, "all methods": {"on_each_member's_sign": {"agree": 2, "disagree": 0}, "on_each_pair's_order": {"agree": 1, "disagree": 0}}, "RPBE against r²SCAN": {"on_each_member's_sign": {"agree": 2, "disagree": 0}, "on_each_pair's_order": {"agree": 1, "disagree": 0}, "mean_difference": -0.135, "mean_absolute_difference_as_percent_of_the_mean_size": 0.2, "mean_absolute_difference_in_changes_between_members_as_percent_of_their_mean_size": 7.4}, "PBEsol against r²SCAN": {"on_each_member's_sign": {"agree": 2, "disagree": 0}, "on_each_pair's_order": {"agree": 1, "disagree": 0}, "mean_difference": -0.23, "mean_absolute_difference_as_percent_of_the_mean_size": 0.3, "mean_absolute_difference_in_changes_between_members_as_percent_of_their_mean_size": 9.8}}}, {"quantity": "shift from the substrate's own line, of a surface atom that the species has changed, in eV", "methods_and_checks": ["Plane-wave PAW DFT in VASP 6.6.1, as the difference of total energies with and without a core hole, corrected on a surface for the hole's periodic images. Each functional takes the same structure, which r²SCAN+rVV10 in our DFT code relaxed, mostly from a learned potential's proposal. Each element's binding energies are tied to one measured line, so the functionals' agreement on their size shows little, and it's their changes between members that test them. The runs have a frozen core, and on our test molecules r²SCAN's 2p shifts of Al, Si, P and S were on average 6 to 7% larger than all-electron PySCF's, by up to 0.6 eV, and some metals' were off by as large a share or more. A small shift whose initial- and final-state parts nearly cancel can be off by a larger one. A member with unlike atoms of an element gives the sort that its note names. Unless the quantity names an element, that atom can be of another element from one member to the next, as the one that binds comes first. Outside metals each face has its own zero, its vacuum level, so a change of binding energy between faces includes that of their potentials, and spectra wouldn't show it as it stands. Members can differ in their site and coverage, and their own records have the known errors."], "members": [{"member": "Cl (monomer)", "note": "1s of surface N bonded to 3 Ti, and to Al of the species; its sort is unchecked against measurements", "r²SCAN": -1.24, "RPBE": -1.25, "PBEsol": -1.26}, {"member": "Me (monomer)", "note": "1s of surface N bonded to 3 Ti, and to Al of the species; its sort is unchecked against measurements", "r²SCAN": -1.3, "RPBE": -1.32, "PBEsol": -1.32}], "agreement": {"margin": 0.1, "all methods": {"on_each_member's_sign": {"agree": 2, "disagree": 0}, "on_each_pair's_order": {"agree": 0, "disagree": 0, "too_close_to_tell": 1}}, "RPBE against r²SCAN": {"on_each_member's_sign": {"agree": 2, "disagree": 0}, "on_each_pair's_order": {"agree": 0, "disagree": 0, "too_close_to_tell": 1}, "mean_difference": -0.015, "mean_absolute_difference_as_percent_of_the_mean_size": 1.2, "mean_absolute_difference_in_changes_between_members_as_percent_of_their_mean_size": null}, "PBEsol against r²SCAN": {"on_each_member's_sign": {"agree": 2, "disagree": 0}, "on_each_pair's_order": {"agree": 0, "disagree": 0, "too_close_to_tell": 1}, "mean_difference": -0.02, "mean_absolute_difference_as_percent_of_the_mean_size": 1.6, "mean_absolute_difference_in_changes_between_members_as_percent_of_their_mean_size": null}}}]}